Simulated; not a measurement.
{"formula": "Ba2HfZrO6", "space_group": "Fm-3m", "property": "orbital make-up of the electronic states", "method": {"name": "r²SCAN, with Löwdin's projections of the states", "program": "our DFT code", "known_error": "In our tests on 61 crystals, our DFT code and VASP agreed within 0.05 eV on a centre and 1 point on a share nine times in ten, but another choice of orbitals often changes a share by 10 to 60% of itself, and typically moves a centre by 0.1 eV, or by 0.3 for an early metal's d and 0.7 for a metal's p."}, "notes": ["Our DFT code projects the states on free atoms' orbitals, made orthogonal by Löwdin's method, and our own script averages over energy, so counts and shares are approximate.", "A shell's centre is the mean energy of the middle 80% of its filled states, over all its element's atoms, and its marks are the means around their 10% and 90% points. Its count includes its share of the bonds, so a formally empty shell has one too.", "What a shell has below the lowest energy that is counted, as in the 2s bands of N, O and F, is left out, so its count can be short.", "Energies are from the valence-band top, and states are counted down to −12 eV, or −17 for Ba 5p. A shell may have gaps between its marks, so its centre is a mean and needn't be a level. Weight in a distant band can pull a mark far out, and the centre too.", "The shares of the highest filled and the lowest empty state are means over any states that are degenerate with them. Those within 0.3 eV can differ, since a flatter band nearby can outweigh that state.", "The rest of the states lies in shells that aren't named, such as most elements' outer s, or in no orbital, as between the atoms. Most metals' empty p shells aren't projected on, so their neighbours' counts and shares take in part of that weight.", "The empty d shell of Ba is projected on for the shares, and not for the counts.", "The d shell of Ba is wide enough to take in part of the neighbours' states, so its weight in the filled states can be too high.", "These states are calculated without spin–orbit coupling, which would split Ba 5p and Hf 5d.", "The remaining notes are on the crystal's structure and ground state.", "The gap in r²SCAN is typically 20 to 30% too narrow, by our tests."], "values": {"filled_shells": {"Ba 5p": {"electrons_per_atom": 5.9, "centre_eV": -10.59, "lower_mark_eV": -10.8, "upper_mark_eV": -9.7}, "Hf 5d": {"electrons_per_atom": 1.8, "centre_eV": -2.71, "lower_mark_eV": -4.7, "upper_mark_eV": -1.7}, "Zr 4d": {"electrons_per_atom": 1.8, "centre_eV": -2.73, "lower_mark_eV": -4.4, "upper_mark_eV": -1.6}, "O 2p": {"electrons_per_atom": 5.1, "centre_eV": -1.69, "lower_mark_eV": -3.4, "upper_mark_eV": -0.4}}, "shares_within_0.3_eV_of_the_valence_band_top_percent": {"O 2p": 97, "Ba 5d": 2, "the rest": 1}, "shares_within_0.3_eV_of_the_conduction_band_bottom_percent": {"Zr 4d": 50, "Hf 5d": 35, "Ba 5d": 13, "O 2p": 2, "the rest": 1}, "shares_of_the_highest_filled_state_percent": {"O 2p": 99, "the rest": 1}, "shares_of_the_lowest_empty_state_percent": {"Zr 4d": 49, "Hf 5d": 35, "Ba 5d": 15}}, "structure": {"cell": {"a": 8.382}, "sites": [["Ba", "8c", 0.25, 0.25, 0.25], ["Hf", "4a", 0, 0, 0], ["Zr", "4b", 0.5, 0.5, 0.5], ["O", "24e", 0.2491, 0, 0]], "relaxed_in": "r²SCAN", "starting_structure": "a calculated one from the Alexandria database"}, "ground_state": {"method": "r²SCAN", "program": "our DFT code", "energy_above_hull_meV_per_atom": 0, "magnetic_order": "none"}, "notes_on_the_results": {"notes": ["The highest energy at which Ba 5p holds most of the states is −10.36 eV, and the next band begins 0.60 eV above that."]}, "run_times": {"this_property": ["Our DFT code, r²SCAN single point with density of states, 2 runs (10 atoms, 5×5×5 k-mesh, 12×12×12 k-mesh for the density of states): 7 s each on 16 vCPUs (AMD EPYC).", "Of these, the runs added for the analysis of the shells (methods run: r²SCAN) used 1.9 vCPU-minutes.", "Of these, the runs added for the analysis of the band edges (methods run: r²SCAN) used 1.9 vCPU-minutes.", "A calculation may also rest on runs that weren't added for it."]}}